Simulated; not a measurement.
{"material": "Au₅Zn₈ with Cu on 1 of 10 Au sites and Ga on 2 of 16 Zn sites", "family": "alloyed compounds of solder joints and wire bonds", "design": {"compound": "Au5Zn8", "pad_additive": "Cu", "pad_percent": 10, "solder_additive": "Ga", "solder_percent": 10}, "formula": "Au9CuZn14Ga2", "started_from": "a measured structure of the plain compound (Wyckoff, The Structure of Crystals, second edition, 1931; Crystallography Open Database 5910022)", "space_group_of_that_start": "I-43m", "method": "r²SCAN, at 0 K, with the cell and atoms relaxed and without spin–orbit coupling", "check_against_measurements": {"summary": "For plain compounds the change of volume passed its check against diffraction, where differences between two missed by 1.6 percentage points (root mean square, 106 crystals), or 2.1 for those of Fe and Co (19). So did an additive's effect on it in alloys without Fe or Co, missing by 0.8 in 10 series. The heat was compared with calorimetry on 52 crystals, and on 11 additions, whose effects it missed by 3.7 kJ for each mole of atoms, against a bar of 2.5, and the energy above rivals is unchecked.", "properties": {"change of volume": {"bar": "missed, with an error in an additive's effect of 1.01 percentage points in alloys with Fe or Co, the only ones that missed, against a bar of 1 and 1.7 for predicting no change", "least_change_taken_as_resolved": "2.2 percentage points"}, "heat of reaction": {"bar": "missed, with an error in a change of 11 kJ for each mole of atoms, against a bar of 8 and 27 for predicting no change", "least_change_taken_as_resolved": "11.1 kJ/mol of atoms"}}}, "warnings": "The compound is in the lowest of the ordered structures that were tried, which isn't always the one that is known, and it may form only when hot or under pressure. Most measured compounds of Cu, Ni, Fe and Co give out more heat than is calculated, so a positive heat needn't mean that one doesn't form. The rivals are the elements and a list of binary compounds, calculated in the same way, with no solid solutions or ternary compounds. Phonons aren't tested.", "volume_change_on_forming_from_the_solid_elements_percent": -1.97, "heat_of_formation_kJ_per_mole_of_atoms": -15.32, "energy_above_its_rivals_kJ_per_mole_of_atoms": 3.75, "rivals_lowest_mixture_by_shares_of_the_atoms": {"AuGa2": 0.115, "AuZn": 0.446, "AuZn3": 0.338, "Cu5Zn8": 0.1}, "largest_move_of_an_atom_on_relaxing_angstrom": 0.56, "largest_strain_of_the_cells_shape_percent": 0.2, "passes_the_test_of_stability": true, "test_of_stability": "On relaxing, no atom moves by over 0.6 Å and the cell's shape strains by at most 12%. The crystal also lies at most 5 kJ for each mole of atoms above its rivals, or, if the compound without additives already lies above its own rivals, at most 5 kJ more than that.", "volume_cubic_angstrom_per_atom": 15.446, "density_g_per_cm3": 11.954, "structure_before_relaxing": {"cell_angstrom": [[4.6604, -6.5908, 0.0], [4.6604, 6.5908, 0.0], [-4.6604, 0.0, 6.5908]], "symbols": ["Au", "Au", "Au", "Cu", "Au", "Au", "Au", "Au", "Au", "Au", "Ga", "Zn", "Zn", "Ga", "Zn", "Zn", "Zn", "Zn", "Zn", "Zn", "Zn", "Zn", "Zn", "Zn", "Zn", "Zn"], "fractional_positions": [[0.656, 0.656, 0.656], [0.344, 0.0, 0.0], [0.0, 0.344, 0.0], [-0.0, 0.0, 0.344], [-0.0, 0.6442, 0.6442], [0.3558, 0.3558, 0.0], [0.0, 0.3558, 0.3558], [0.6442, 0.6442, 0.0], [0.3558, 0.0, 0.3558], [0.6442, 0.0, 0.6442], [0.2178, 0.2178, 0.2178], [0.7822, -0.0, -0.0], [-0.0, 0.7822, -0.0], [-0.0, -0.0, 0.7822], [0.3494, 0.6256, 0.3494], [0.6506, 0.0, 0.2762], [0.7238, 0.3744, 0.7238], [0.2762, -0.0, 0.6506], [0.6256, 0.3494, 0.3494], [0.0, 0.2762, 0.6506], [0.3744, 0.7238, 0.7238], [-0.0, 0.6506, 0.2762], [0.3494, 0.3494, 0.6256], [0.2762, 0.6506, 0.0], [0.7238, 0.7238, 0.3744], [0.6506, 0.2762, 0.0]]}, "structure_after_relaxing": {"cell_angstrom": [[4.6429, -6.5663, -0.005], [4.6429, 6.5663, -0.005], [-4.6499, 0.0, 6.5915]], "symbols": ["Au", "Au", "Au", "Cu", "Au", "Au", "Au", "Au", "Au", "Au", "Ga", "Zn", "Zn", "Ga", "Zn", "Zn", "Zn", "Zn", "Zn", "Zn", "Zn", "Zn", "Zn", "Zn", "Zn", "Zn"], "fractional_positions": [[0.59118, 0.59118, 0.59665], [0.41292, -0.00213, 0.00097], [-0.00213, 0.41292, 0.00097], [0.00021, 0.00021, 0.33443], [0.00034, 0.65746, 0.66446], [0.34288, 0.34288, 0.01482], [0.00109, 0.34421, 0.37218], [0.65605, 0.65605, 0.03411], [0.34421, 0.00109, 0.37218], [0.65746, 0.00034, 0.66446], [0.23514, 0.23514, 0.25523], [0.75792, -0.00493, 0.0131], [-0.00493, 0.75792, 0.0131], [-0.0042, -0.0042, 0.84841], [0.37063, 0.65659, 0.31074], [0.65744, 0.00364, 0.30686], [0.71786, 0.34605, 0.65575], [0.22156, 0.00207, 0.65097], [0.65659, 0.37063, 0.31074], [0.00207, 0.22156, 0.65097], [0.34605, 0.71786, 0.65575], [0.00364, 0.65744, 0.30686], [0.34977, 0.34977, 0.66056], [0.28112, 0.62772, -0.061], [0.77742, 0.77742, 0.42769], [0.62772, 0.28112, -0.061]]}, "additives_sites": "One ordered arrangement, the lowest that the learned potential PET-MAD found on relaxing candidates. It also gave the starting volume.", "run_times": ["search of arrangements with the learned potential PET-MAD (26 atoms): 115 s on 16 vCPUs (AMD EPYC).", "r²SCAN relaxation of the cell, 2 runs (26 atoms): 615 to 3,518 s each on 16 vCPUs (AMD EPYC, Intel Xeon).", "r²SCAN bands in the DFT code (26 atoms): 591 s on 16 vCPUs (Intel Xeon)."]}